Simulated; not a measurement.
{"formula": "PdUS4", "space_group": "P2/m", "property": "magnetic ground state among collinear orders", "method": {"name": "r²SCAN+rVV10", "program": "dft", "known_error": "On compounds of Ce, Yb and the actinides in our tests, it told rightly whether a magnet has a net moment or is an antiferromagnet in 29 of 41, and gave moments to 30 of 43 that have no magnetic order. Its competing phases and elements may have used any of our builds. Put on one zero, their energies agreed within 0.13 meV per atom in nine of ten, but about one magnetic run in fifty ended in another state."}, "notes": ["The moments are spins alone, and a site's is that within a sphere whose radius is about 0.4 of its atom's shortest bond.", "A label such as S2 counts that element's sites, in the structure's order.", "A partly filled 5f shell has several states in r²SCAN, and a calculation can end in one that is up to 0.1 eV per atom above the lowest, with another gap and another ranking of the magnetic orders.", "The moments on uranium are the spins alone, without the orbital moment, which opposes the spin and is usually as large or larger. The real moments on uranium, and their order, may be quite different, or they may vanish.", "The fillings of the 5f orbitals in these states weren't compared, so some of the difference between them may not be a coupling of the spins.", "r²SCAN puts the filled 5f levels of uranium too high and the empty ones too low, which can close a gap.", "r²SCAN+rVV10 can give a metal moments that are too large, or that the real one lacks, and can choose the wrong order."], "caution": "Some of these results are doubtful; see the notes after them.", "structure": {"cell": {"a": 5.856, "b": 3.814, "c": 5.888, "beta": 96.18}, "sites": [["Pd", "1a", 0, 0, 0], ["U", "1e", 0.5, 0.5, 0], ["S", "2m", 0.3167, 0, 0.7351], ["S", "2n", 0.1521, 0.5, 0.237]], "relaxed_in": "r²SCAN+rVV10", "starting_structure": "a calculated one from the Alexandria database"}, "values": {"magnetic_order": "antiferromagnetic", "kind_of_order_is_decided_in_this_method": true, "net_moment_μB_per_formula_unit": 0.0, "site_moments_μB": {"U": [1.21, -1.21], "S2": [0.06, -0.06]}, "list_of_orders": [{"order": "the ground state's order (spins opposed in all of the U–U pairs at 3.77 Å, none at 5.77 Å and all at 5.94 Å)", "energy_meV_per_magnetic_atom": -27}, {"order": "spins opposed in all of the U–U pairs at 3.77 Å, none at 5.77 Å and half at 5.94 Å", "energy_meV_per_magnetic_atom": -27}, {"order": "spins opposed in all of the U–U pairs at 3.77 Å, none at 5.77 Å and none at 5.94 Å", "energy_meV_per_magnetic_atom": -27}, {"order": "spins opposed in all of the U–U pairs at 3.77 Å, half at 5.77 Å and half at 5.94 Å", "energy_meV_per_magnetic_atom": -23}, {"order": "parallel spins (0.7 μB on U)", "energy_meV_per_magnetic_atom": 0}]}, "ground_state": {"method": "r²SCAN+rVV10", "program": "dft", "energy_above_hull_meV_per_atom": 149}, "notes_on_the_results": {"notes": ["By their coarse meshes of k-points, the list's energies can be several meV off.", "Spins are opposed in all of the U–U pairs at 3.81 Å. The spins form alternating (011) layers, 3.2 Å apart.", "This is the lowest state found from 16 collinear starts. The list's distances and energies, per U, are from rougher runs with fewer k-points, on the structure relaxed from parallel spins. With the two compared states relaxed and with the full k-points, this state lies 65 meV per U below parallel spins. The list leaves out further states, from −22 up.", "This order ends lower than in the list, after a relaxation that strains the crystal by up to 1.5% and shifts atoms by up to 0.05 Å.", "Its bands and formation energy have no values with spin–orbit coupling, since the further runs for that didn't find the crystal's magnetic state again.", "The sizes of their spin moments in μB with the coupling, and in brackets without it, are: U 1.07 (0.62 to 1.14), net 0.00 (0.35) per formula unit."]}}